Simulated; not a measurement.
{"formula": "VIr", "space_group": "P4/mmm", "property": "magnetic ordering temperature, exchange couplings and magnons", "method": {"name": "r²SCAN linear response, with a classical Monte Carlo", "program": "The DFT code and UppASD 6.0.2"}, "notes": ["The spins are turned slightly, with all the electrons free to relax, and the energy is mapped on E = −Σ J e·e over pairs of unit vectors, so a positive J favours parallel spins.", "The model leaves out anisotropy, which can hold a collinear order against a small gain.", "The Curie–Weiss temperature is much rougher than an ordering temperature, and can have the wrong sign where couplings compete.", "A coupling's neighbours are the number of such pairs that an atom of its first site has, on average.", "The values leave out spin–orbit coupling.", "The remaining notes are on the crystal's structure and ground state.", "A real form can lie above another if it is made at high pressure or temperature. DFT can also misrank two forms, as r²SCAN puts rutile above anatase, and hcp Co above bcc.", "r²SCAN can give a metal moments that are too large, or that the real one lacks, and can choose the wrong order."], "caution": "Some of these results are doubtful; see the notes after them.", "structure": {"cell": {"a": 2.751, "c": 3.629}, "sites": [["V", "1a", 0, 0, 0], ["Ir", "1d", 0.5, 0.5, 0.5]], "relaxed_in": "r²SCAN", "starting_structure": "a calculated one from the Materials Project"}, "values": {"neel_temperature_K": null, "mean_field_temperature_K": null, "curie_weiss_temperature_K": -46, "model_keeps_the_order": false, "magnon_bandwidth_meV": null, "mean_spins_with_what_they_induce_μB": {"V": 0.69}, "chief_couplings": [{"pair": "V–V", "distance_Å": 2.75, "neighbours": 4, "spins": "half opposed", "J_meV": 4.8}, {"pair": "V–V", "distance_Å": 3.63, "neighbours": 2, "spins": "parallel", "J_meV": -1.0}, {"pair": "V–V", "distance_Å": 3.89, "neighbours": 2, "spins": "opposed", "J_meV": -1.2}, {"pair": "V–V", "distance_Å": 3.89, "neighbours": 2, "spins": "parallel", "J_meV": -0.2}, {"pair": "V–V", "distance_Å": 4.55, "neighbours": 4, "spins": "opposed", "J_meV": -0.9}, {"pair": "V–V", "distance_Å": 4.55, "neighbours": 4, "spins": "parallel", "J_meV": -0.6}, {"pair": "V–V", "distance_Å": 5.32, "neighbours": 8, "spins": "half opposed", "J_meV": 1.4}, {"pair": "V–V", "distance_Å": 5.5, "neighbours": 4, "spins": "opposed", "J_meV": -9.2}, {"pair": "V–V", "distance_Å": 6.15, "neighbours": 4, "spins": "half opposed", "J_meV": 2.4}, {"pair": "V–V", "distance_Å": 6.15, "neighbours": 4, "spins": "half opposed", "J_meV": 0.3}, {"pair": "V–V", "distance_Å": 7.78, "neighbours": 4, "spins": "parallel", "J_meV": -2.7}]}, "ground_state": {"method": "r²SCAN", "program": "dft", "energy_above_hull_meV_per_atom": 42, "magnetic_order": "antiferromagnetic"}, "notes_on_the_results": {"notes": ["In this calculation it is a metal.", "All of one atom's couplings add up to: V +24.5 meV. In such a sum each counts as positive where it favours this order. The model fades them out between 12 and 24 Å, and each sum is of the faded ones, though the chief couplings are given whole. Couplings that aren't listed change these sums markedly. Pairs that the crystal's symmetry relates have different couplings in this order, which no Heisenberg model on a rigid lattice would give. One cause may be that the order strains the cell, so that the pairs' lengths differ from those listed by up to 0.03 Å. The couplings are therefore averaged, and then add up to: V +26.9 meV. In the model, parallel spins lie 19 meV per spin above this order, with the structure held.", "Cooled in UppASD, the model ends in a spiral or canted state, 4.6 meV per spin below this order. That gain is 25.5% of the cooled state's energy. In that state the V–V pairs at 5.32 Å that are parallel in this order have a mean cosine of −1.00, and the V–V pairs at 5.32 Å that are opposed in this order have a mean cosine of +0.97. That is for the averaged couplings. With those that were calculated, a small turn lowers this order's energy markedly, so a canted state or another order may lie lower.", "In a classical Monte Carlo (UppASD) the cooled state orders at 82 K, against 139 K in mean field. Since that state isn't the collinear order that was calculated, neither of its temperatures is given as a value. Couplings from small turns may not hold so far from the calculated order, so they suggest only that turning some spins would lower it. In one direction its order has next to no stiffness, since its layers or chains are hardly coupled or since couplings cancel, and a lone layer or chain of such spins never quite orders. So the Monte Carlo's figure is only an estimate: the temperature at which the order spreads across the finite sample that was simulated, or across one of its layers. Whether and where the real crystal orders would depend on its anisotropy and on quantum fluctuations, which are left out.", "The response is on a k-mesh of 1,000 points, with a smearing of 0.1 eV.", "A metal's distant couplings converge slowly. In our test on 142 metals of up to 16 atoms, by the force theorem, a k-mesh 1.5 times as fine, with the couplings faded out by 36 Å, changed the mean-field temperature by a median 1%. It changed those stiffnesses and magnon speeds that we would give as values by a median 3%, and one in ten by over 14%, and it reversed the order's stability against small turns in 9 of the metals.", "The remaining notes are on the crystal's structure and ground state.", "The crystal lies 42 meV per atom above another structure of this formula, a measured one (COD 2310206) in space group Cmmm.", "In its magnetic order, a distortion shifts atoms by up to 0.02 Å, which is averaged out in the structure that is given."]}, "run_times": {"this_property": ["r²SCAN single point (8 atoms, 144 k-points, spin-polarised, light settings): 14 s on 4 vCPUs (AMD EPYC).", "r²SCAN single point with exchange couplings (8 atoms, 1,000 k-points, spin-polarised): 22 min on 16 vCPUs (Intel Xeon).", "UppASD, classical Heisenberg Monte Carlo temperature scan with the model's ground state (4 spins and 4,232 couplings per cell, supercells of some thousands of spins): 15 min on 4 vCPUs (AMD EPYC).", "Together these used 6.9 vCPU-hours."]}}